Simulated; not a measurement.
{"material": "amorphous SiO₂/largely crystalline HfO₂ with an oxide layer of 75% Mg and 25% Li", "family": "dipole layers between amorphous silica and largely crystalline hafnia", "design": {"dopant": "Mg", "codopant": "Li", "share": 25}, "added_cations_1e14_per_cm2": {"Li": 1.81, "Mg": 5.44}, "method": "Learned potentials made this structure. NEP89 quenched the two films, and PET-MAD relaxed them, and then, with every mass set to 25 u, melted the middle of the stack at 5000 K, held it at 3200 K for 4.5 ps, cooled it to 1400 K in 9 ps and then to 100 K, and relaxed it. r²SCAN at 500 eV (PAW, Γ point, dipole correction) then relaxed it for up to 12 steps, towards 0.12 eV/Å. Atoms tagged 0 stayed where the potentials put them, and those tagged 2 moved as one body. The undoped stacks' and crystalline oxides' values were calculated beforehand in the DFT code, with the same PAW files. A threshold shift is the vacuum step of a blank, which is the same stack with a layer of HfO₂, less this stack's.", "check_against_measurements": "This method missed its check: for six elements, differences between mean shifts were 0.32 V off, where 0.25 was allowed and predicting no change gives 0.44. That supports a large change's direction, and not its size. The other quantities are unchecked. No measured shift was compared for Li.", "limits": "There is no silicon channel, gate metal or fixed charge, and the layer was put at the interface by hand. The potentials have no explicit long-range electrostatics. PET-MAD's energies favour large dipoles more than r²SCAN's do, so it probably exaggerates differences between layers. The slab's free faces can set its gap. The melt's height is fixed by an assumed volume for each oxide, which the added thickness mostly repeats.", "note": "This is one small glass. Its step scatters from glass to glass by 0.6 to 1.2 V, depending on the layer, so only the mean of many is a prediction. A state's shares are as the DFT code divides it among the atoms, and another division would give other shares.", "zero_of_the_shifts": "The blank only adds HfO₂ to HfO₂, which should shift nothing, yet its vacuum step lies 0.26 ± 0.05 V from that of the stack with no layer, for an unknown cause. So the zero of these shifts is unsure by about that much, and those from the blank were mostly more negative than the measured ones.", "threshold_shift_of_all_cells_V": {"mean": -0.521, "standard_error": 0.086, "cells": 126, "mean_from_the_stack_with_no_layer": -0.262}, "r2SCAN": {"vacuum_step_hafnia_less_silica_eV": -1.178, "slab_gap_eV": 4.204, "highest_filled_state_shares": {"O": 0.95, "Si": 0.0, "Hf": 0.05, "Mg": 0.0, "Li": 0.0}, "lowest_empty_state_shares": {"O": 0.42, "Si": 0.0, "Hf": 0.57, "Mg": 0.0, "Li": 0.0}, "threshold_shift_V": 0.008, "largest_force_left_eV_per_angstrom": 0.043, "dopants": {"Li": {"effective_coordination_number": 3.66, "oxygen_bond_angstrom": 2.004, "share_of_its_oxygens_on_Si": 0.5, "share_of_its_oxygens_on_Hf": 0.75}, "Mg": {"effective_coordination_number": 4.03, "oxygen_bond_angstrom": 1.975, "share_of_its_oxygens_on_Si": 0.63, "share_of_its_oxygens_on_Hf": 0.58}}, "Si_O_Si_bridges": 39, "oxygens_on_one_Si": 18, "O_O_bonds": 0}, "structure_from_the_learned_potentials": {"cell_angstrom": [10.5, 10.5, 28.0], "elements": "O O O O O Si Si O O O O O O O Si O O Si O O O Si Si Si Si O O Si O O O Si O Si O O O O O O O Si O O O Si O Si O O Si Si O O Si O Si O O Si Si O O O Si O Si O O Si O Si Hf Hf Hf Hf Hf O O O O Hf O O Hf O Hf Hf Hf O O O O Hf O Hf O O O O O O O O O O O O O O O Hf Hf O Hf O Hf O O O Hf O Hf O O O O Hf O Hf O Hf Hf Hf O O O O O O O O O Hf Mg O O O O Mg Mg Mg O O Li Li O Mg Mg", "tags": "111011110011111000011110100010110000011011011000010000010010110001100001212121212122212122111222111222212211211212212212111122111111212212212211111111111111111", "positions_angstrom": [[9.083, 3.18, 18.989], [2.924, 9.484, 10.843], [2.081, 4.657, 10.203], [6.349, 4.383, 5.868], [6.788, 9.014, 9.33], [1.49, 5.021, 14.418], [1.513, 5.64, 11.423], [4.886, 7.495, 11.421], [3.03, 7.819, 6.22], [0.044, 4.913, 8.599], [2.317, 7.035, 11.231], [7.991, 9.43, 16.14], [7.968, 0.662, 10.228], [5.522, 4.836, 11.38], [0.871, 8.818, 17.291], [4.617, 9.996, 6.389], [5.6, 1.878, 5.874], [1.66, 4.864, 8.655], [2.139, 3.711, 7.623], [7.39, 6.769, 11.82], [7.31, 9.48, 12.044], [5.21, 3.28, 11.805], [3.39, 8.124, 11.683], [7.954, 4.515, 6.132], [6.04, 6.343, 11.026], [3.749, 8.804, 8.569], [10.024, 2.492, 7.554], [2.183, 3.877, 6.002], [4.674, 2.511, 10.435], [4.959, 3.397, 7.948], [6.188, 9.886, 18.253], [9.414, 1.43, 10.519], [3.728, 3.622, 5.572], [8.817, 10.15, 6.268], [9.662, 0.844, 5.537], [1.021, 2.878, 5.406], [1.15, 9.013, 8.567], [4.545, 0.407, 14.135], [6.372, 6.469, 9.425], [2.187, 6.271, 8.06], [6.448, 2.434, 12.423], [2.688, 9.805, 9.247], [5.723, 0.973, 8.347], [9.218, 8.761, 10.168], [0.046, 0.451, 9.856], [6.803, 7.678, 8.419], [1.872, 5.429, 5.593], [10.202, 9.527, 9.051], [5.679, 7.827, 7.25], [1.637, 0.763, 13.658], [5.149, 3.364, 6.32], [10.038, 2.383, 5.926], [9.385, 9.998, 7.77], [8.171, 4.303, 7.748], [5.798, 0.552, 6.765], [3.186, 0.891, 8.929], [9.48, 3.697, 8.496], [8.848, 3.365, 5.386], [9.492, 1.319, 12.123], [4.233, 8.568, 7.055], [7.725, 9.57, 10.497], [9.29, 2.936, 9.928], [7.244, 10.468, 6.385], [8.555, 5.945, 5.616], [9.135, 7.288, 6.335], [2.001, 5.005, 12.849], [4.558, 1.983, 8.919], [8.223, 7.359, 7.694], [0.26, 7.228, 6.513], [1.817, 6.752, 6.548], [8.934, 8.699, 5.534], [8.304, 0.458, 15.666], [0.941, 1.373, 22.178], [2.743, 6.168, 17.346], [3.535, 3.123, 21.093], [7.976, 8.565, 18.027], [8.784, 6.623, 21.069], [3.629, 2.571, 18.771], [2.419, 4.872, 20.797], [3.985, 6.492, 18.962], [7.664, 4.874, 20.785], [9.651, 5.049, 18.395], [4.906, 3.127, 22.566], [7.348, 10.118, 22.603], [6.2, 1.372, 22.189], [9.9, 8.101, 17.119], [3.536, 6.625, 21.09], [5.552, 2.11, 14.485], [8.782, 10.123, 21.068], [2.092, 3.121, 22.614], [0.765, 10.246, 18.087], [9.818, 0.572, 15.09], [0.98, 5.278, 17.701], [6.201, 4.873, 22.186], [10.15, 3.123, 22.544], [0.945, 4.871, 22.179], [3.657, 10.261, 18.864], [3.236, 8.439, 13.299], [6.679, 3.773, 15.004], [4.945, 1.379, 20.607], [4.946, 8.373, 20.606], [7.349, 6.623, 22.6], [2.091, 6.624, 22.606], [1.903, 7.846, 18.028], [7.665, 8.372, 20.782], [10.193, 1.376, 20.588], [5.369, 1.8, 16.509], [6.32, 3.211, 18.722], [10.193, 8.377, 20.59], [6.397, 7.266, 18.221], [7.289, 0.92, 14.484], [6.202, 8.371, 22.184], [2.861, 10.122, 14.59], [7.349, 3.124, 22.602], [0.944, 8.374, 22.177], [4.229, 3.124, 13.108], [3.534, 10.126, 21.089], [4.905, 10.126, 22.561], [1.309, 3.488, 14.762], [2.09, 10.124, 22.61], [9.68, 1.345, 18.419], [8.858, 6.737, 19.012], [2.347, 1.195, 18.076], [5.62, 6.69, 14.265], [10.152, 6.624, 22.544], [4.905, 6.625, 22.566], [7.774, 5.033, 17.34], [4.702, 8.487, 18.324], [1.251, 8.891, 15.667], [9.866, 7.726, 14.994], [4.0, 7.931, 16.531], [6.612, 5.591, 15.58], [8.782, 3.124, 21.07], [5.918, 5.184, 18.629], [2.417, 1.376, 20.794], [10.193, 4.872, 20.592], [8.07, 6.933, 14.94], [2.42, 8.377, 20.796], [4.943, 4.878, 20.607], [8.768, 10.109, 18.99], [10.149, 10.129, 22.543], [7.664, 1.373, 20.791], [8.271, 1.468, 16.967], [5.437, 1.479, 18.427], [10.39, 0.015, 13.264], [4.987, 5.229, 16.916], [9.804, 8.594, 13.221], [10.469, 5.896, 11.358], [2.61, 0.853, 16.205], [3.873, 7.149, 14.684], [6.928, 7.855, 13.397], [7.577, 0.929, 12.534], [0.699, 2.241, 17.517], [0.234, 6.029, 14.623], [2.374, 2.736, 13.239], [7.246, 3.11, 16.885], [2.668, 5.765, 15.323], [0.863, 1.801, 15.462], [9.31, 7.296, 11.69]]}, "structure_after_r2SCAN": {"cell_angstrom": [10.5, 10.5, 28.0], "elements": "O O O O O Si Si O O O O O O O Si O O Si O O O Si Si Si Si O O Si O O O Si O Si O O O O O O O Si O O O Si O Si O O Si Si O O Si O Si O O Si Si O O O Si O Si O O Si O Si Hf Hf Hf Hf Hf O O O O Hf O O Hf O Hf Hf Hf O O O O Hf O Hf O O O O O O O O O O O O O O O Hf Hf O Hf O Hf O O O Hf O Hf O O O O Hf O Hf O Hf Hf Hf O O O O O O O O O Hf Mg O O O O Mg Mg Mg O O Li Li O Mg Mg", "tags": "111011110011111000011110100010110000011011011000010000010010110001100001212121212122212122111222111222212211211212212212111122111111212212212211111111111111111", "positions_angstrom": [[9.167, 3.37, 18.728], [2.918, 9.585, 10.786], [2.104, 4.678, 10.19], [6.349, 4.383, 5.868], [6.783, 9.026, 9.307], [1.544, 5.148, 14.293], [1.53, 5.733, 11.339], [4.854, 7.552, 11.303], [3.03, 7.819, 6.22], [0.044, 4.913, 8.599], [2.265, 7.15, 11.05], [8.044, 9.568, 15.924], [8.0, 0.684, 10.151], [5.484, 4.9, 11.313], [0.947, 9.02, 17.084], [4.617, 9.996, 6.389], [5.6, 1.878, 5.874], [1.66, 4.864, 8.655], [2.139, 3.711, 7.623], [7.378, 6.86, 11.732], [7.298, 9.569, 11.991], [5.183, 3.341, 11.696], [3.366, 8.191, 11.561], [7.954, 4.515, 6.132], [6.016, 6.398, 10.977], [3.749, 8.804, 8.569], [10.024, 2.492, 7.554], [2.183, 3.877, 6.002], [4.587, 2.542, 10.379], [4.959, 3.397, 7.948], [6.275, 10.077, 18.026], [9.439, 1.447, 10.47], [3.728, 3.622, 5.572], [8.817, 10.15, 6.268], [9.662, 0.844, 5.537], [1.021, 2.878, 5.406], [1.15, 9.013, 8.567], [4.68, 0.438, 13.953], [6.363, 6.457, 9.381], [2.187, 6.271, 8.06], [6.448, 2.509, 12.249], [2.673, 9.833, 9.187], [5.723, 0.973, 8.347], [9.207, 8.774, 10.146], [0.071, 0.459, 9.83], [6.803, 7.678, 8.419], [1.872, 5.429, 5.593], [10.202, 9.527, 9.051], [5.679, 7.827, 7.25], [1.738, 0.875, 13.482], [5.149, 3.364, 6.32], [10.038, 2.383, 5.926], [9.385, 9.998, 7.77], [8.171, 4.303, 7.748], [5.798, 0.552, 6.765], [3.162, 0.91, 8.825], [9.48, 3.697, 8.496], [8.848, 3.365, 5.386], [9.51, 1.372, 12.064], [4.233, 8.568, 7.055], [7.729, 9.602, 10.451], [9.301, 2.96, 9.924], [7.244, 10.468, 6.385], [8.555, 5.945, 5.616], [9.135, 7.288, 6.335], [2.111, 5.191, 12.754], [4.532, 1.986, 8.876], [8.223, 7.359, 7.694], [0.26, 7.228, 6.513], [1.817, 6.752, 6.548], [8.934, 8.699, 5.534], [8.368, 0.604, 15.485], [1.02, 1.578, 21.912], [2.8, 6.361, 17.16], [3.615, 3.328, 20.827], [8.051, 8.745, 17.823], [8.863, 6.828, 20.804], [3.716, 2.812, 18.556], [2.498, 5.077, 20.532], [4.073, 6.696, 18.716], [7.743, 5.079, 20.519], [9.72, 5.234, 18.147], [4.986, 3.332, 22.3], [7.428, 10.322, 22.337], [6.28, 1.576, 21.923], [9.978, 8.299, 16.931], [3.616, 6.83, 20.824], [5.577, 2.21, 14.338], [8.861, 10.328, 20.803], [2.172, 3.326, 22.348], [0.864, 10.456, 17.859], [9.892, 0.697, 14.94], [1.048, 5.472, 17.485], [6.28, 5.078, 21.92], [10.23, 3.328, 22.279], [1.024, 5.076, 21.914], [3.754, 10.475, 18.616], [3.218, 8.499, 13.167], [6.75, 3.868, 14.799], [5.025, 1.584, 20.342], [5.025, 8.578, 20.34], [7.429, 6.828, 22.335], [2.17, 6.828, 22.341], [1.982, 8.046, 17.818], [7.744, 8.577, 20.516], [10.272, 1.581, 20.322], [5.351, 1.965, 16.325], [6.426, 3.403, 18.471], [10.273, 8.582, 20.324], [6.461, 7.461, 17.967], [7.344, 1.08, 14.334], [6.282, 8.576, 21.919], [2.966, 10.225, 14.418], [7.428, 3.329, 22.337], [1.024, 8.579, 21.912], [4.228, 3.193, 13.017], [3.613, 10.331, 20.823], [4.984, 10.331, 22.295], [1.33, 3.607, 14.564], [2.169, 10.329, 22.344], [9.778, 1.534, 18.171], [8.909, 6.915, 18.758], [2.457, 1.427, 17.845], [5.661, 6.783, 14.053], [10.231, 6.829, 22.278], [4.984, 6.83, 22.3], [7.857, 5.213, 17.088], [4.78, 8.693, 18.067], [1.313, 9.058, 15.461], [9.935, 7.867, 14.834], [4.05, 8.148, 16.277], [6.694, 5.695, 15.334], [8.861, 3.329, 20.804], [6.011, 5.377, 18.381], [2.497, 1.58, 20.529], [10.272, 5.076, 20.326], [8.139, 7.079, 14.732], [2.499, 8.582, 20.531], [5.023, 5.083, 20.341], [8.861, 10.305, 18.739], [10.228, 10.334, 22.277], [7.744, 1.578, 20.526], [8.31, 1.625, 16.773], [5.561, 1.66, 18.225], [10.492, 0.096, 13.131], [5.086, 5.41, 16.676], [9.898, 8.694, 13.056], [10.473, 5.899, 11.306], [2.711, 0.997, 15.993], [3.929, 7.233, 14.503], [6.946, 8.014, 13.285], [7.586, 1.026, 12.414], [0.794, 2.433, 17.272], [0.288, 6.154, 14.504], [2.369, 2.842, 13.044], [7.367, 3.293, 16.66], [2.736, 5.864, 15.183], [0.961, 1.898, 15.251], [9.318, 7.302, 11.642]]}, "run_times": ["melt and quench of 2 cells with the learned potential PET-MAD, 64 runs (159 atoms): 2,486 to 4,878 s each on 4 vCPUs (AMD EPYC, Intel Xeon).", "r²SCAN relaxation, 127 runs (159 atoms): 87 to 1,360 s each on 16 vCPUs (AMD EPYC, Intel Xeon).", "HSE06 single point, 4 runs (159 atoms): 569 to 758 s each on 16 vCPUs (Intel Xeon)."]}